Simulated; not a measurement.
{"formula": "FeNi15Cu4", "space_group": "P4/mmm", "property": "magnetic ground state among collinear orders", "method": {"name": "r²SCAN", "program": "dft", "known_error": "On metals of V to Ni other than oxides and halides in our tests, it told rightly whether a magnet has a net moment or is an antiferromagnet in 82 of 96, made strong magnets' net moments 14% too large on average, and gave moments to 13 of 22 that have no magnetic order. Its competing phases and elements may have used any of our builds. Put on one zero, their energies agreed within 0.13 meV per atom in nine of ten, but about one magnetic run in fifty ended in another state."}, "notes": ["The moments are spins alone, and a site's is that within a sphere whose radius is about 0.4 of its atom's shortest bond.", "A label such as Ni1 counts that element's sites, in the structure's order.", "Moments that are too large can reverse the polarisation's sign, as they do in iron.", "r²SCAN puts the magnetic metals Cr, Fe and Co too low in energy beside many of their compounds, so one that has been made can seem unstable, most of all where that element is among its competing phases.", "In our tests r²SCAN made most magnetic metals' net moments too large, a few by over half. A weak moment can be several times too large, and even a large one may not be real."], "caution": "Some of these results are doubtful; see the notes after them.", "structure": {"cell": {"a": 3.503, "c": 17.484}, "sites": [["Fe", "1a", 0, 0, 0], ["Ni", "1c", 0.5, 0.5, 0], ["Ni", "2e", 0, 0.5, 0.5], ["Ni", "2h", 0.5, 0.5, 0.2], ["Ni", "2h", 0.5, 0.5, 0.4003], ["Ni", "4i", 0, 0.5, 0.0995], ["Ni", "4i", 0, 0.5, 0.3002], ["Cu", "2g", 0, 0, 0.2006], ["Cu", "2g", 0, 0, 0.3999]], "relaxed_in": "r²SCAN", "starting_structure": "a calculated one from the Alexandria database"}, "values": {"magnetic_order": "ferromagnetic", "kind_of_order_is_decided_in_this_method": false, "net_moment_μB_per_formula_unit": 12.18, "magnetisation_T": 0.66, "site_moments_μB": {"Fe": 3.13, "Ni1": 0.77, "Ni2": 0.64, "Ni3": 0.66, "Ni4": 0.62, "Ni5": 0.73, "Ni6": 0.61}, "spin_polarisation_at_fermi_level_percent": -61, "list_of_orders": [{"order": "parallel spins", "energy_meV_per_magnetic_atom": 0}, {"order": "spins opposed in none of the Fe–Fe pairs at 3.50 Å, none at 4.95 Å and half at 17.48 Å", "energy_meV_per_magnetic_atom": 4.2}, {"order": "spins opposed in none of the Fe–Fe pairs at 3.50 Å, none at 4.95 Å and all at 17.48 Å", "energy_meV_per_magnetic_atom": 6.4}, {"order": "parallel spins on Fe with Ni2, Ni4 and Ni6 opposed", "energy_meV_per_magnetic_atom": 15.5}, {"order": "spins opposed in all of the Fe–Fe pairs at 3.50 Å, none at 4.95 Å and all at 17.48 Å", "energy_meV_per_magnetic_atom": 37}]}, "ground_state": {"method": "r²SCAN", "program": "dft", "energy_above_hull_meV_per_atom": 43}, "notes_on_the_results": {"notes": ["By their coarse meshes of k-points, the list's energies can be several meV off.", "The polarisation is averaged over about 0.1 eV, and is negative since it favours the minority spin.", "The magnetic order is undecided, since the lowest states are too close to rank with confidence. One of them has a net moment of 0.3 μB per formula unit, and the values are for another.", "This is the lowest state found from ten collinear starts. The list's distances and energies, per Fe or Ni atom, are from rougher runs with fewer k-points, on the structure relaxed from parallel spins. With the two compared states relaxed and with the full k-points, the best other state of short period (spins opposed in none of the pairs at 3.50 Å, none at 4.95 Å and all at 17.48 Å) lies 8.8 meV per Fe or Ni atom higher. An order that turns over less often, as with two layers up and two down, or unevenly, as with one spin in four, lies closer to parallel spins, at +4.2 meV per Fe or Ni atom in the rougher runs, but isn't counted as the best other state. The list leaves out further states, from +29 up."]}}